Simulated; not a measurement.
{"formula": "K2CoO3", "space_group": "Cmcm", "property": "altermagnetism and spin splitting", "method": {"name": "r²SCAN+U (U = 2.3 eV on Co)", "program": "dft", "known_error": "Its classing of a given order agreed with a second analysis for all 137 antiferromagnets in our tests, so it is as sure as the calculated order and structure."}, "notes": ["The remaining notes are on the crystal's structure and ground state.", "In our tests on oxides, the gap in r²SCAN with a U missed measured ones by 0.5 eV on average, and was about as often too wide as too narrow.", "r²SCAN+U can choose the wrong magnetic order, or give one to a crystal that really has none."], "caution": "The crystal's structure or ground state is in some doubt; see the notes after the results.", "values": {"is_altermagnet": false, "largest_spin_moment_within_a_sphere_μB": 2.11}, "structure": {"cell": {"a": 9.719, "b": 6.975, "c": 5.293}, "sites": [["K", "8g", 0.1607, 0.1539, 0.25], ["Co", "4c", 0, 0.5765, 0.25], ["O", "4c", 0, 0.8314, 0.25], ["O", "8e", 0.375, 0, 0]], "relaxed_in": "r²SCAN+U (U = 2.3 eV on Co)", "starting_structure": "a calculated one from the Alexandria database"}, "ground_state": {"method": "r²SCAN+U", "program": "dft", "energy_above_hull_meV_per_atom": 33, "magnetic_order": "antiferromagnetic"}, "notes_on_the_results": {"notes": ["In the calculated order, spins are opposed in all of the Co–Co pairs at 2.85 Å. The real crystal's pattern can be another.", "It isn't an altermagnet, since an inversion takes one spin's atoms to the other's, which makes the two spins' bands the same at every k-point. None of the orders that were searched is one.", "The remaining notes are on the crystal's structure and ground state.", "The crystal lies 33 meV per atom above another structure of this formula, one from Alexandria in space group Cmce."]}}